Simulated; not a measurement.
{"formula": "Hf2ZrPt4Sb4", "space_group": "I-42m", "property": "dielectric response", "method": {"name": "r²SCAN perturbation theory, at 0 K", "program": "dft", "known_error": "In our tests against measurements, in r²SCAN, electronic permittivities over 5, in transition metals' compounds, were typically 16% too high (12 crystals), and static ones under 20 in those compounds were 13% off (10, mostly measured at room temperature)."}, "notes": ["In our tests on crystals that have gaps under 1.5 eV and no Pb or Bi, the electronic permittivity was up to 40% off.", "The indices and the reflectance, at normal incidence, hold well below the gap and above the vibrations, and the polarisability is by Clausius and Mossotti's relation. A single permittivity is a mean over directions, and the single index and the reflectance follow from the mean electronic permittivity. The principal indices are listed lowest first, and the birefringence is their spread.", "Tensors have x along a and y in the plane of a and b, and a Born tensor is that of the atom at its site's listed position, with a row for each direction of the field. An element's sites are numbered in the structure's order.", "The listed frequencies are harmonic, at Γ and transverse, with each degenerate set given once. Stability away from Γ wasn't calculated.", "The static permittivity is for a cell that keeps its shape, so it leaves out any part from a piezoelectric strain.", "The values leave out spin–orbit coupling.", "The remaining notes are on the crystal's structure and ground state.", "The gap in r²SCAN is typically 20 to 30% too narrow, by our tests.", "With spin–orbit coupling a gap in r²SCAN is usually too narrow, so it needn't be nearer the real one than the gap without."], "caution": "Some of these results are doubtful; see the notes after them.", "values": {"static_permittivity": 18.2, "electronic_permittivity": 15.6, "ionic_permittivity": 2.61, "refractive_index": 3.95, "principal_refractive_indices": [3.904, 3.973, 3.973], "birefringence": 0.069, "reflectance_below_the_gap": 0.355, "electronic_polarisability_Å3_per_formula_unit": 50.2, "static_permittivity_tensor": [[18.4, 0, 0], [0, 18.4, 0], [0, 0, 17.8]], "electronic_permittivity_tensor": [[15.8, 0, 0], [0, 15.8, 0], [0, 0, 15.2]], "born_charges_e": [{"site": "Hf", "mean": 2.51, "tensor": [[2.39, 0.3, 0], [-0.3, 2.39, 0], [0, 0, 2.75]]}, {"site": "Zr", "mean": 2.5, "tensor": [[2.72, 0, 0], [0, 2.72, 0], [0, 0, 2.05]]}, {"site": "Pt", "mean": -3.08, "tensor": [[-3.09, 0, 0.1], [0, -3.09, 0.1], [-0.45, -0.45, -3.08]]}, {"site": "Sb1", "mean": 0.83, "tensor": [[1.18, 0, 0], [0, 0.67, 0], [0, 0, 0.63]]}, {"site": "Sb2", "mean": 1.59, "tensor": [[1.5, 0.18, 0], [0.18, 1.5, 0], [0, 0, 1.75]]}], "infrared_active_frequencies_cm-1": [92, 97, 109, 115, 119, 124, 132, 163, 165, 178, 181, 203, 214, 221], "permittivity_that_each_adds": [0.05, 0.02, 0.01, 0.0, 0.05, 0.04, 0.01, 0.41, 1.36, 0.0, 0.36, 0.0, 0.05, 0.25], "other_optical_frequencies_cm-1": [97, 102, 113, 135, 155, 162, 172], "highest_polar_longitudinal_frequency_cm-1": 224}, "structure": {"cell": {"a": 6.371, "c": 12.482}, "sites": [["Hf", "4d", 0, 0.5, 0.25], ["Zr", "2a", 0, 0, 0], ["Pt", "8i", 0.2358, 0.2358, 0.1321], ["Sb", "4c", 0, 0.5, 0], ["Sb", "4e", 0, 0, 0.2662]], "relaxed_in": "r²SCAN", "starting_structure": "a calculated one from the Open Quantum Materials Database"}, "ground_state": {"method": "r²SCAN", "program": "dft", "energy_above_hull_meV_per_atom": 0, "magnetic_order": "none"}, "notes_on_the_results": {"notes": ["The k-mesh may be coarse for the vibrations. It wasn't refined further, since a small error in their forces would change the static permittivity by under 4%.", "Of the 2.61 that the ions add to the mean permittivity, 1.36 comes from the vibration at 165 cm⁻¹ (kinetic energy 50% Pt, 28% Sb and 21% Hf), 0.41 from that at 163 cm⁻¹ (61% Sb and 38% Pt) and 0.36 from that at 181 cm⁻¹ (39% Sb, 37% Hf, 13% Pt and 11% Zr). The polar vibrations' mean frequency, weighted by what each adds and taken over inverse squares, is 168 cm⁻¹. That leaves out those under 119 cm⁻¹, which together add only 0.08.", "The lowest optical vibration's kinetic energy is 61% Pt and 29% Sb, and the highest one's 69% Zr and 20% Sb."]}, "run_times": {"this_property": ["r²SCAN DFPT Γ-point phonons, permittivity and Born charges with their ground state (11 atoms, 75 k-points, further k-points of its own for the field's response): 86 s on 16 vCPUs (AMD EPYC)."]}}